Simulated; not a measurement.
{"formula": "MgC2", "space_group": "P4_2/mnm", "property": "band gap", "method": {"name": "HSE06, without phonons or spin–orbit coupling, but for the values that name the coupling", "program": "dft", "known_error": "In our tests on 150 semiconductors to which it gave 1 to 4 eV, HSE06 missed the measured gap by 0.3 eV on average, and was up to about 1 eV too narrow in ionic ones."}, "structure": {"cell": {"a": 3.936, "c": 4.935}, "sites": [["Mg", "2a", 0, 0, 0], ["C", "4f", 0.3882, 0.3882, 0]], "relaxed_in": "r²SCAN", "starting_structure": "a calculated one from the Materials Project"}, "values": {"band_gap_eV": 3.77, "gap_type": "indirect", "valence_top_at": "A", "conduction_bottom_at": "Γ", "least_direct_gap_eV": 3.99, "least_direct_gap_at": "Γ", "band_gap_with_spin_orbit_eV": 3.77}, "ground_state": {"method": "r²SCAN", "program": "dft", "energy_above_hull_meV_per_atom": 310, "band_gap_eV": 2.9, "magnetic_order": "none"}, "notes_on_the_results": {"notes": ["Spin–orbit coupling doesn't change the gap in r²SCAN on this structure, and so is taken not to change HSE06's."]}, "run_times": {"this_property": ["HSE06 single point with band energies (6 atoms, 108 k-points, bands at 4 k-points): 6 s on 16 vCPUs (AMD EPYC).", "r²SCAN+SOC single point with band energies (6 atoms, 108 k-points, with a search for the band edges): 6 s on 16 vCPUs (AMD EPYC).", "Together these used 3.2 vCPU-minutes.", "Of these, the runs added for a study of the band edges with spin–orbit coupling used 96 vCPU-seconds."]}}